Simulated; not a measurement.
{"formula": "Ti3Zn", "space_group": "Pm-3m", "property": "optical response and colour of a metal", "method": {"name": "r²SCAN", "program": "dft", "known_error": "In our tests on 21 metals, its reflectance near 633 nm missed the measured one by 4 percentage points in the median, but by 19 to 28 in copper, TiN and AuAl₂, and in an earlier test by 38 in VN."}, "notes": ["The spectrum is that of independent particles, without local fields or spin–orbit coupling. The free electrons' damping isn't calculated, but taken as 0.1 eV. The transitions between bands are smeared by 0.1 eV, and their lifetimes, which would smooth peaks and dips, are left out.", "A reflectance is a flat surface's at normal incidence, and the colour is that of its mirror reflection in daylight. They and ε are means over polarisations. The film is free-standing and has that mean ε, and the sunlight is AM1.5G. The sphere is far smaller than the wavelength, and a value for a range is a mean over photon energy. The dip is the lowest clear local minimum from 390 to 750 nm, and its place is only rough.", "These are the figures of the magnetic order that is given, and can change much with that order. The plasma energy and colour can be far off if the moments are false. Its magnetic order, with its orbitals, has less symmetry than the structure, and so adds to any difference between polarisations. Domains, or warmth, would average that part out.", "The lowest plasmon is taken as the first energy at which ε₁ rises through zero with an ε₂ under 2, or under 5 if that zero is sharp. The strongest peak of energy loss can lie far higher. Over 8 eV ε₁ often grazes zero, so the plasmon can be many eV wide, and another zero could have counted. Its energy hasn't been tested against measurement.", "The remaining notes are on the crystal's structure and ground state.", "r²SCAN can give a metal moments that are too large, or that the real one lacks, and can choose the wrong order."], "caution": "The crystal's structure or ground state is in some doubt; see the notes after the results.", "structure": {"cell": {"a": 4.011}, "sites": [["Ti", "3c", 0, 0.5, 0.5], ["Zn", "1a", 0, 0, 0]], "relaxed_in": "r²SCAN", "starting_structure": "a calculated one from the Materials Project"}, "values": {"unscreened_plasma_energy_of_free_electrons_eV": 2.63, "polarisation_of_plasmon_and_onset": "in the direction in which the crystal conducts best", "lowest_plasmon_eV": 15.73, "interband_onset_eV": null, "reflectance_percent": {"450 nm": 49, "550 nm": 55, "633 nm": 59, "650 nm": 60}, "permittivity_at_633_nm": {"ε1": -5.2, "ε2": 21}, "dip_in_reflectance": {"wavelength_nm": 480, "reflectance_percent": 48}, "interband_ε2": {"0.5 eV": 72, "0.75 eV": 55, "1 eV": 44, "1.25 eV": 40, "1.5 eV": 33, "2 eV": 20, "3 eV": 17, "5 eV": 6.7}, "plasmonic_quality_−ε1/ε2_at_633_nm": 0.25, "colour_CIELAB": {"L*": 79, "a*": 3, "b*": 5, "C*": 6}, "sunlight_absorbed_by_an_opaque_piece_percent": 40, "daylight_through_a_10_nm_film_percent": 26, "width_of_hyperbolic_range_eV": null, "absorption_of_a_small_sphere_in_water_um2_per_um3": {"400 to 700 nm": 15, "700 to 1350 nm": 4.3}, "mean_interband_ε2_from_800_to_2500_nm": 47}, "ground_state": {"method": "r²SCAN", "program": "dft", "energy_above_hull_meV_per_atom": 22, "magnetic_order": "antiferromagnetic"}, "notes_on_the_results": {"notes": ["The free electrons' plasma energy is 2.63 eV (3.0 along c, 2.4 along b and 2.4 along a). The plasmon is given for light polarised in the direction in which the crystal conducts best. That polarisation's ε₁ first rises through zero at 2.56 eV, but with an ε₂ of 12 that is too damped to count as a plasmon. The lowest zero that is sharp, or has little loss, is the plasmon at 15.73 eV.", "Up to 8 eV, the mean ε₂ of the transitions between bands has a local peak of 18 at 3.1 eV. For light polarised in the direction in which the crystal conducts best, the ε₂ of the transitions between bands is already over 1 at 0.3 eV, the lowest energy that is looked at, so no onset is given. A clear window, in which it stays under 1 just above the plasmon, is looked for only where the plasmon lies under 5 eV.", "The absorption of a small sphere of it in water has no strong, clear peak between 0.5 and 5 eV, but rises to 77 μm² per μm³ by 5 eV. The sphere's plasmon needs ε₁ near −3.5 and a small ε₂.", "From 0.48 eV to 1.26 eV, ε₁ is negative for one polarisation and positive for another, and that is the widest of several such stretches. But to count as hyperbolic it has to be larger in size than ε₂ in both, and no such range is 0.05 eV wide. Within that stretch it comes nearest at 0.64 eV, where ε is −29 + 63i along c and 14 + 62i along b.", "The order of its spins splits polarisations that the structure makes alike, so its contrast between polarisations and any hyperbolic range may owe something to that order, and aren't given as values.", "The remaining notes are on the crystal's structure and ground state.", "Another structure of this formula, one built by analogy with a form of Ti₃Hg, in space group Pm-3n, lies 12 meV per atom below the crystal.", "In its magnetic order, a distortion strains the crystal by up to 0.4%, which is averaged out in the structure that is given."]}, "run_times": {"this_property": ["r²SCAN single point with independent-particle optics (8 atoms, 1,728 k-points, 120 bands, k·p interpolation between the k-points, spin-polarised): 2.9 min on 16 vCPUs (Intel Xeon)."]}}